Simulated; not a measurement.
{"formula": "CoMn2O4", "space_group": "P4_1", "property": "relaxed structure and formation energy", "method": {"name": "r²SCAN+U (U = 2.3 eV on Co and 1.7 eV on Mn)", "program": "dft", "known_error": "On oxides and halides with a U in our tests, it missed measured formation enthalpies by 0.03 eV per atom and volumes by 1% on average. Its competing phases and elements may have used any of our builds. Put on one zero, their energies agreed within 0.13 meV per atom in nine of ten, but about one magnetic run in fifty ended in another state."}, "notes": ["A learned potential took the relaxation's first steps, and DFT finished it. No distortion of lower symmetry was looked for, except any that an order of spins or orbitals brings, so the crystal may be unstable against one.", "The hull is built from a list of measured and predicted phases of these elements, in the same method. Most of those were relaxed by a learned potential and then loosely by DFT, which in a few left the potential's cell as it was.", "The energies of the metals with a U, and of O₂, F₂ and Cl₂, each have a shift that is fitted to measured formation enthalpies.", "A label such as Mn1 counts that element's sites, in the structure's order.", "The formation energy is relative to Co's fitted energy, Mn's fitted energy and O₂'s fitted energy.", "In our tests on oxides, the gap in r²SCAN with a U missed measured ones by 0.5 eV on average, and was about as often too wide as too narrow.", "r²SCAN+U can choose the wrong magnetic order, or give one to a crystal that really has none.", "With a U, an order of the d orbitals can distort a crystal far more than it really does."], "caution": "Some of these results are doubtful; see the notes after them.", "values": {"formation_energy_eV_per_atom": -1.807, "energy_above_hull_meV_per_atom": 32, "band_gap_eV": 1.0, "gap_is_direct": false, "least_direct_gap_eV": 1.15, "density_g_per_cm3": 5.13, "volume_Å3_per_atom": 10.77, "magnetic_order": "ferrimagnetic", "kind_of_order_is_decided_in_this_method": true, "net_moment_μB_per_formula_unit": 5.0, "dimensions_of_bonding": 3, "is_polar": false, "nearest_neighbours_Å": {"Mn–O": 1.9, "Co–O": 2.05}, "neighbours": {"Co": "6 O at 2.05 to 2.15 Å [CoO₆ octahedron, angles 79 to 104°]", "Mn1": "4 O (1 at 2.01, 1 at 2.02 and 2 at 2.03 Å) [MnO₄ tetrahedron, angles 104 to 113°]", "Mn2": "6 O at 1.90 to 1.96 Å [MnO₆ octahedron, angles 81 to 95°]", "O1 and O2": "2 Mn at 1.90 to 2.02 Å and 2 Co at 2.05 to 2.11 Å", "O3 and O4": "3 Mn at 1.92 to 2.03 Å and 1 Co at 2.12 to 2.15 Å"}, "shortest_distances_of_other_pairs_Å": {"Mn–Mn": 2.95, "Co–Co": 2.98, "Co–Mn": 2.99}, "lowest_mixture_of_other_formulas": [{"formula": "Mn3O4", "space_group": "I4_1/amd", "share_of_atoms": 0.667, "formation_energy_eV_per_atom": -2.061}, {"formula": "Co3O4", "space_group": "Fd-3m", "share_of_atoms": 0.333, "formation_energy_eV_per_atom": -1.309, "structure_is_from": "the Materials Project"}], "energy_above_that_mixture_meV_per_atom": 3}, "measured": ["Measured on CoMn2O4 (spinel): saturation moment per atom 0.014 μB (4 K)."], "structure": {"cell": {"a": 6.021, "c": 8.32}, "sites": [["Co", "4a", 0.0009, 0.2503, 0], ["Mn", "4a", 0.2467, 0.7515, 0.1237], ["Mn", "4a", 0.2537, 0.4986, 0.7485], ["O", "4a", 0.0353, 0.7253, 0.7469], ["O", "4a", 0.0399, 0.2665, 0.7481], ["O", "4a", 0.2675, 0.4791, 0.9802], ["O", "4a", 0.2694, 0.5175, 0.5181]], "relaxed_in": "r²SCAN+U (U = 2.3 eV on Co and 1.7 eV on Mn)", "before_relaxation": {"source": "a calculated one from the Open Quantum Materials Database", "space_group": "P4_122", "cell": {"a": 6.01, "c": 8.384}, "sites": [["Co", "4a", 0, 0.2501, 0], ["Mn", "4b", 0.5, 0.2534, 0], ["Mn", "4c", 0.2481, 0.2481, 0.375], ["O", "8d", 0.0325, 0.268, 0.7533], ["O", "8d", 0.2664, 0.4823, 0.9818]]}}, "notes_on_the_results": {"notes": ["The crystal's structure is within 0.1 Å of space group P4_122.", "The crystal's relaxation began in space group P4_122 with 28 atoms in the primitive cell, and didn't keep that symmetry.", "Through its 6 O, Co shares edges with 2 Co and 4 Mn, and corners with 6 Mn. Through its 4 O, Mn1 shares corners with 6 Co and 6 Mn (Mn–O–Mn 122 to 130°). Through its 6 O, Mn2 shares edges with 4 Co and 2 Mn, and corners with 6 Mn (Mn–O–Mn 122 to 130°).", "The crystal lies 32 meV per atom above another structure of this formula, one from the Materials Project in space group I4_1/amd. That structure has a formation energy of −1.839 eV per atom and 10.9 Å³ per atom, and is listed with 14 atoms in its primitive cell. On its own mesh of k-points, that structure's gap is 1.5 eV in r²SCAN+U (a full calculation may find another magnetic order, and a gap that differs by about 1 eV).", "Occupations of the d shells' natural orbitals, out of 1 for each spin, with U = 2.3 eV on Co and 1.7 eV on Mn: Co, majority 1.00 × 3, 0.99 × 2 and minority 0.99, 0.98, 0.14, 0.13, 0.04; Mn2, majority 0.99 × 3, 0.55 × 2 and minority 0.28 × 2, 0.11, 0.10 × 2; Mn1, majority 0.99 × 2, 0.97 × 2, 0.96 and minority 0.08 × 3, 0.04 × 2.", "The electrons with a U may settle in several states, and this is the lowest that a search found in this cell. The orbitals with a U have less symmetry than the starting structure, and the atoms were free to follow.", "The band gap is indirect, from X to M. Both edges of the gap belong to the majority spin. The least direct gap within one spin lies at a point near k = (0.5, 0.5, 0.25). Here k is in the reciprocal axes of the conventional cell."]}, "run_times": {"relaxation_and_ground_state": ["The learned potential PET-OMat, first guess at the structure, which DFT may not use (28 atoms): 10 s on 4 vCPUs (Intel Xeon).", "r²SCAN+U single point, 12 runs (28 atoms, spin-polarised): from 29 s (3×3×3 k-mesh, light settings) to 93 s (36 k-points) on 4 vCPUs (Intel Xeon), summing to 12 min.", "r²SCAN+U single point, 68 runs (spin-polarised): from 14 s (28 atoms, 36 k-points, light settings) to 2.1 min (28 atoms, 6×6×6 k-mesh) on 16 vCPUs, summing to 45 min.", "r²SCAN+U search for the lowest filling of the orbitals, 3 runs (28 atoms, 8 k-points, spin-polarised, light settings): 67 s to 14 min each on 4 vCPUs (Intel Xeon), summing to 23 min.", "r²SCAN+U relaxation, 7 runs (28 atoms, spin-polarised): from 33 s (64 k-points, 2 steps) to 93 s (64 k-points, 5 steps) on 16 vCPUs, summing to 7.4 min.", "r²SCAN+U single point with band energies, 3 runs (28 atoms, 144 k-points, spin-polarised): from 51 s (bands at 6 k-points) to 81 s (bands at 54 k-points) on 16 vCPUs (Intel Xeon), summing to 3.1 min.", "Together these used 17 vCPU-hours."]}}